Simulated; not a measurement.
{"formula": "NiCl2", "space_group": "R-3m", "property": "relaxed structure and ground state", "method": {"name": "HSEsol", "program": "dft", "in_general": "The crystal is relaxed with density functional theory in a plane-wave PAW code, using HSEsol, a hybrid of PBEsol with a quarter of exact exchange at short range, with spin. DFT starts from a learned potential's guess (PET-MAD or PET-OMat) where that lies near the starting structure, and from the starting structure too where the guess goes far. A few collinear magnetic orders are tried wherever a moment survives, and the relaxation keeps the starting symmetry unless such an order lowers it. All this is at 0 K, for perfectly ordered crystals, without zero-point energy, spin–orbit coupling, a Hubbard U or long-range dispersion forces. Here r²SCAN relaxes each crystal first and searches its magnetic orders. HSEsol then relaxes it again on a coarser k-mesh, and its energy is corrected to the usual mesh by the change that r²SCAN shows between the two. In HSE06, where we tested it, that leaves an error of about 2 meV per atom in an insulator, and up to 20 in a metal. Where both functionals give a crystal no moments and a gap of over 0.15 eV, and r²SCAN shows that the coarser mesh displaces its structure, that is corrected in the same way.", "caveats": ["Elemental Ni's magnetic order and energy are in doubt, since its d orbitals have several states. In our tests in HSE06, a ferromagnet of lower symmetry lay 0.05 eV per atom below the cubic one that was compared.", "HSEsol keeps HSE06's screening length, which HSE06's authors chose partly by its agreement with 13 solids' measured band gaps, and this crystal may have been among them."]}, "notes": ["Elemental Ni's magnetic order and energy are in doubt, since its d orbitals have several states. In our tests in HSE06, a ferromagnet of lower symmetry lay 0.05 eV per atom below the cubic one that was compared."], "structure": {"cell": {"a": 3.439, "c": 18.574}, "sites": [["Ni", "3a", 0, 0, 0], ["Cl", "6c", 0, 0, 0.263]], "relaxed_in": "HSEsol", "starting_structure": "a measured one from the Crystallography Open Database", "before_relaxation": {"space_group": "R-3m", "cell": {"a": 3.483, "c": 17.4}, "sites": [["Ni", "3a", 0, 0, 0], ["Cl", "6c", 0, 0, 0.2551]]}}, "values": {"volume_Å3_per_atom": 21.14, "density_g_per_cm3": 3.39, "formation_energy_eV_per_atom": -1.25, "band_gap_eV": 4.03, "least_direct_gap_eV": 4.16, "magnetic_order": "antiferromagnetic", "net_spin_moment_μB_per_formula_unit": 0.0, "largest_atomic_spin_moment_μB": 1.65}, "measured": ["Measured at an unlisted temperature: a = 3.483 Å and c = 17.400 Å (Ferrari et al., Acta Crystallographica 16, 846, 1963; COD 2310380). The relaxed volume is 4.1% larger. In the measured cell, the relaxed fractional coordinates put every atom within 0.14 Å of its measured place."], "notes_on_the_results": {"notes": ["Relaxed NiCl₂: space group R-3m, 3 atoms in the primitive cell, 21.14 Å³ per atom, 3.39 g/cm³", "Neighbours: Ni has 6 Cl at 2.38 Å [NiCl₆ octahedron]. Cl has 3 Ni at 2.38 Å. The shortest Ni–Ni distance is 3.44 Å.", "The strongest bonds, judged by their lengths, form layers, and the shortest contact between those is Cl–Cl at 4.09 Å.", "Formation energy: −1.250 eV per atom, from ferromagnetic fcc Ni (space group Fm-3m) and Cl₂ molecules.", "Magnetism: antiferromagnetic, with no net moment. Spins are parallel out to 5.96 Å, and opposed in all of the Ni–Ni pairs at 6.50 Å and in none at 6.88 Å. The spins form alternating (001) layers, 6.2 Å apart. The moments within atomic spheres, whose radii are about 0.4 of each atom's shortest bond and so grow with it, are Ni ±1.65, Cl ±0.15 μB. r²SCAN searched the magnetic orders from nine collinear starts, and its best with opposed spins was then relaxed in HSEsol, as were parallel spins. In HSEsol it lies 0.4 meV per Ni below them, which is too little to rank them. In r²SCAN itself, the best order with opposed spins lies 0.9 meV per Ni below parallel spins.", "r²SCAN had relaxed the crystal to 20.82 Å³ per atom.", "Band gap (HSEsol): 4.03 eV, indirect. The least direct gap is 4.16 eV. That is in the zone of the magnetic cell, which is twice as large as the crystal's primitive cell and folds its bands. On this structure r²SCAN's gap is 2.33 eV, and its least direct gap is 2.51 eV."]}, "run_times": {"this_calculation": ["r²SCAN single point, 17 runs: from 2 s (3 atoms, 108 k-points, light settings) to 16 s (6 atoms, 361 k-points, spin-polarised) on 4 vCPUs, summing to 1.9 min.", "r²SCAN relaxation, 2 runs (3 atoms, spin-polarised): 14 s (578 k-points, 2 steps) and 22 s (196 k-points, 10 steps) on 4 vCPUs (AMD EPYC).", "r²SCAN relaxation (6 atoms, 289 k-points, spin-polarised, 5 steps): 14 s on 16 vCPUs (AMD EPYC).", "HSEsol single point, 4 runs (spin-polarised): from 11 s (3 atoms, 98 k-points) to 25 s (6 atoms, 49 k-points) on 16 vCPUs (AMD EPYC), summing to 84 s.", "PBEsol+U single point, 2 runs (spin-polarised): 2 s (6 atoms, 25 k-points) and 2 s (3 atoms, 49 k-points) on 4 vCPUs.", "HSEsol relaxation, 2 runs (spin-polarised, 8 steps): 95 s (3 atoms, 98 k-points) and 2.2 min (6 atoms, 49 k-points) on 16 vCPUs (AMD EPYC).", "r²SCAN single point with band energies, 3 runs (6 atoms, 361 k-points, spin-polarised): from 17 s (bands at 60 k-points) to 24 s (bands at 11 k-points) on 4 vCPUs, summing to 59 s.", "HSEsol single point with band energies (6 atoms, 64 k-points, bands at 7 k-points, spin-polarised): 55 s on 16 vCPUs (AMD EPYC).", "Together these used 1.9 vCPU-hours."]}}